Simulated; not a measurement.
{"formula": "LiYF4", "space_group": "I4_1/a", "property": "the elastic constants, and the bulk, shear and Young's moduli", "method": {"name": "small strains, starting from the crystal as relaxed in SCAN", "program": "VASP 6.6.1", "run_in": "SCAN", "as_run": ["VASP strained the relaxed crystal, in SCAN."], "in_general": "The cell is strained slightly along each independent direction, its atoms are relaxed, and the elastic constants are read from the stresses, in the ground state's own method and magnetic order. The moduli are Hill's means for a dense polycrystal at 0 K. They say how a perfect crystal gives at first, and nothing of when it yields or breaks. Our DFT code, VASP or ABINIT gives the forces and stresses, and our own scripts fit the constants to them. Outside our DFT code they also relax the atoms, and they correct VASP's stress for its cutoff."}, "notes": ["VASP strained the relaxed crystal, in SCAN."], "values": {"bulk_modulus_in_GPa": 88, "shear_modulus_in_GPa": 35, "Young's_modulus_in_GPa": 92}, "structure": {"origin_choice": 2, "cell": {"a": 5.149, "c": 10.706}, "sites": [["Li", "4a", 0, 0.25, 0.125], ["Y", "4b", 0, 0.25, 0.625], ["F", "16f", 0.1634, 0.0301, 0.7937]], "relaxed_in": "SCAN", "starting_structure": "a measured one from the Crystallography Open Database"}, "notes_on_the_results": {"notes": ["Elastic constants in GPa (atoms relaxed under strains of about 1%, x along a and y in the plane of a and b): C₁₁ = 127, C₁₂ = 55.9, C₁₃ = 66.0, C₃₃ = 176, C₄₄ = 40.7, C₆₆ = 24.1, C₁₆ = 12.6.", "A polycrystal, by Hill's mean: bulk modulus 88.2 GPa, shear modulus 34.5 GPa, Young's modulus 91.6 GPa, Poisson's ratio 0.33."]}, "run_times": {"this_calculation": ["The learned potential PET-OMat, finite-difference Hessian to precondition DFT's relaxation, 5 runs (12 atoms): 10 to 11 s each on 4 vCPUs (Intel Xeon), summing to 53 s.", "VASP, SCAN relaxation in a fixed cell for the elastic constants, 5 runs (12 atoms, 128 k-points): from 2.2 min (2 steps) to 15 min (10 steps) on 16 vCPUs, summing to 41 min.", "Together these used 11 vCPU-hours."]}}